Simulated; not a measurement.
{"formula": "Nb3CrMn8", "space_group": "Cm", "property": "magnetic moments under pressure", "method": {"name": "r²SCAN, from cells of slightly less and more volume with the shape and atoms relaxed, at 0 K", "program": "dft", "known_error": "In our tests of r²SCAN on three strongly magnetic metals, the net moment's fall with pressure was within 12% of the measured one in two of them, but three times too small in YFe₂, and in 29 crystals whose d ln m/d ln V was 1 or more, another meta-GGA found no magnetic order in half, and typically differed by a factor of two in the rest."}, "notes": ["r²SCAN can give V, Cr or Mn moments that are too large, or that the real metal lacks, and may then make it far too soft. In one test, on ten metals in which a third or more of the atoms were of those elements and had at least 1 μB, three bulk moduli were 24 to 43% below the measured ones, and the rest within 18%.", "The remaining notes are on the crystal's structure and ground state.", "r²SCAN puts the magnetic metals Cr, Fe and Co too low in energy beside many of their compounds, so one that has been made can seem unstable, most of all where that element is among its competing phases.", "r²SCAN can give a metal moments that are too large, or that the real one lacks, and can choose the wrong order.", "r²SCAN's large moments on Mn made several metals' volumes over 5% too large in our tests."], "caution": "Some of these results are doubtful; see the notes after them.", "values": {"log_moment_slope_with_log_volume": 1.62, "hydrostatic_bulk_modulus_GPa": 90.2}, "structure": {"cell": {"a": 8.425, "b": 5.077, "c": 8.605, "beta": 108.24}, "sites": [["Nb", "2a", 0, 0, 0], ["Nb", "2a", 0.105, 0, 0.3735], ["Nb", "2a", 0.4734, 0, 0.5009], ["Cr", "2a", 0.6287, 0, 0.8726], ["Mn", "2a", 0.0518, 0, 0.6932], ["Mn", "2a", 0.3176, 0, 0.9358], ["Mn", "2a", 0.5534, 0, 0.1926], ["Mn", "2a", 0.7955, 0, 0.4432], ["Mn", "4b", 0.2996, 0.2497, 0.6881], ["Mn", "4b", 0.3002, 0.2506, 0.1875]], "relaxed_in": "r²SCAN", "starting_structure": "a calculated one from the Alexandria database"}, "ground_state": {"method": "r²SCAN", "program": "dft", "energy_above_hull_meV_per_atom": 83, "magnetic_order": "ferrimagnetic", "kind_of_order_is_decided_in_this_method": false}, "notes_on_the_results": {"notes": ["With 2% less and more volume (steps of 0.02 in ln V), and the shape and atoms relaxed, in the same magnetic order, the pressure changes by +1.81 and −1.80 GPa, which is a bulk modulus of 90.2 GPa. Each 1% of volume changes a by 0.32%, b by 0.33% and c by 0.36%, and the angles too.", "The integral of the spin density's size, which is 2.57 μB per atom, changes by −3.42% when squeezed and by +3.06% when stretched, so d ln m/d ln V is 1.62. The net moment changes by −0.083 and +0.073 μB per formula unit.", "Its elastic constants didn't settle whether the structure is mechanically stable, and these results are for it with its symmetry kept.", "The remaining notes are on the crystal's structure and ground state.", "The crystal's relaxation began in space group R3m with 12 atoms in the primitive cell, and didn't keep that symmetry.", "The magnetic order is undecided, since the lowest states are too close to rank with confidence."]}, "run_times": {"this_property": ["r²SCAN relaxation in a fixed cell, 7 runs (12 atoms, 500 k-points, spin-polarised): from 54 s (3 steps) to 6.1 min (4 steps) on 16 vCPUs, summing to 22 min."]}}